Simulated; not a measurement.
{"step": "CH3OH* → CH2OH* + H*", "face": "Mo₃Si(110)", "about": "Part of a network of reactions for the thermal atomic layer deposition of Mo3Si on itself. The slab was cut from the crystal at rev-vdW-DF2's lattice (a = 4.891 Å), and is 6.7 Å thick, with its lowest 44% of atoms held and Si outermost. In rev-vdW-DF2 it had the lowest surface energy of 15 endings of 5 low-index faces that aren't polar, each in its smallest cell, at chemical potentials midway between those of the film's equilibria with its two neighbouring solids. In rev-vdW-DF2's tests of this slab with Cl, CO and an adatom, a finer k-mesh than the energies' moved an energy of adsorption by up to 0.008 eV (0.5%), a wider cell (where the site was the same) by 0.005 eV (0.3%), and more held layers by 0.05 eV (3.1%), where the percentages are of those energies' mean size.", "method": "Plane-wave PAW DFT in our DFT code. rev-vdW-DF2 made the structures and vibrations, from starts that learned potentials proposed, and r²SCAN+rVV10, optB88-vdW and RPBE are single points on those structures. optB88-vdW is close kin to rev-vdW-DF2, so their agreement shows little, and RPBE has no dispersion, so it binds large fragments too weakly. A star marks what is adsorbed. Each fragment is alone in its cell on a clean face, where a film that grows is crowded and rough. Energies are electronic, with no zero-point energy unless they say so. The slab is Mo48Si24, with its lowest 32 atoms held, in a cell of 1.35 nm² by 22.5 Å, with a dipole correction. Its k-mesh is 2×2 shifted for structures and 3×3 shifted for energies, which are extrapolated from a Gaussian smearing of 0.2 eV. Each energy had a search for lower electronic states. rev-vdW-DF2's also tested for a magnet, and the other methods have spin only where it found one. Wavenumbers are with the slab held still, so by the reduced mass the stretch of a bond to one of its atoms is too low, by up to about half where that atom is much the lighter. Reactants and products are each at their lowest found, and apart, from runs that aren't among those timed here. Free molecules and solids were relaxed in rev-vdW-DF2 too, in cells and meshes of their own, and each method has one cutoff for them and the slab. Atoms count as bonded within 1.22 times the sum of their covalent radii plus 0.1 Å, and hollows of different stacking aren't told apart.", "search": "The learned potential PET-MAD began 18 scans and 40 guesses with the bonds half made, and refined the lowest, which it also tried at 24 other places. Another learned potential climbed from 32 copies of the lowest tops. DFT tried 4 of the lowest paths, and a lower one may exist. Moves between sites and conformers are taken to be faster than the step. One calculator jumped between all these structures, which is the likely cause of any warning on its trajectory's energy.", "known_errors": ["Against 15 barriers of small molecules on Ru, Rh, Ir and NiAl, derived from measurements (three are those of functionals that match molecular beams, one of them RPBE), the mean absolute error was 0.41 eV (46% of the mean size) in rev-vdW-DF2, 0.50 (55%) in r²SCAN+rVV10, 0.35 (39%) in optB88-vdW and 0.16 (18%) in RPBE. On average rev-vdW-DF2 put the 7 from the gas 0.56 eV (77%) too low, the 5 splittings on the surface 0.29 eV (31%) too low and the 3 recombinations 0.28 eV (22%) too high. In rev-vdW-DF2, 29 differences between them of over 0.2 eV (0.87 on average) were 58% off, and 86% had the right sign. So rev-vdW-DF2 missed our pass mark (0.2 eV and 25%, with differences under 50% off and 85% right in sign). RPBE met it. Trends between faces are barely tested. No measured case had a halogen, a precursor or a large ligand, or was on Mo or a silicide.", "A random 162 steps were searched again on PET-MAD alone, about three times as hard and from another seed. In rev-vdW-DF2 its top was over 0.1 eV lower (about 14% of a typical barrier) in 24, and that much higher in 11. Only 10 of the lower ones were converged saddles that lead to the products, and those were at most 0.5 eV lower.", "As a test of the program alone, VASP made r²SCAN+rVV10 single points on the same structures for 1099 steps of smaller fragments without spin. Its barriers differed from our DFT code's by a mean 0.004 eV (0.6% of their mean size), and by at most 0.03."], "outcome": "The top is a saddle that was converged on DFT's forces, with a negative curvature along its mode. DFT relaxations from its two sides gave the structures before and after it. Those could stop at 0.05 eV/Å, so either may be a shelf and no true minimum.", "top_above_the_reactants_eV": {"rev-vdW-DF2": 1.32, "r²SCAN+rVV10": 1.44, "optB88-vdW": 1.38, "RPBE": 1.33, "range": "0.12 eV, 9% of their mean size (0.12 eV without RPBE)"}, "top_above_the_free_molecule_eV": {"rev-vdW-DF2": 0.58, "r²SCAN+rVV10": 0.6, "optB88-vdW": 0.6, "RPBE": 1.18, "range": "0.60 eV, 81% of their mean size (0.02 eV without RPBE)", "signs": "agree"}, "reaction_energy_eV": {"rev-vdW-DF2": 0.35, "r²SCAN+rVV10": 0.34, "optB88-vdW": 0.43, "RPBE": 0.52, "range": "0.18 eV, 44% of their mean size (0.09 eV without RPBE)", "signs": "agree"}, "rates": {"about": "By transition-state theory, at kT/h over the highest in free energy of the top and the two sides, with no tunnelling, diffusion or count of equivalent paths. Where two fragments meet, a constant is per site, and is to be multiplied by both coverages. The adsorbate's atoms vibrate harmonically on a rigid slab, with imaginary modes and those under 50 cm⁻¹ raised to that, which understates the entropy of what is loosely bound.", "°C": [200, 300, 400], "forward": {"rev-vdW-DF2_zero_point_change_to_the_top_eV": -0.17, "rev-vdW-DF2_prefactor_over_the_top_at_300_°C_per_s": "2.5e+12", "log10_rate_constant_per_s": {"rev-vdW-DF2": [0.0, 2.2, 3.8], "r²SCAN+rVV10": [-1.2, 1.2, 2.9], "optB88-vdW": [-0.6, 1.7, 3.4], "RPBE": [0.0, 2.2, 3.7], "range": [1.2, 1.0, 0.9], "range_without_RPBE": [1.2, 1.0, 0.9]}}, "backward": {"rev-vdW-DF2_zero_point_change_to_the_top_eV": -0.05, "rev-vdW-DF2_prefactor_over_the_top_at_300_°C_per_s": "2.4e+13", "log10_rate_constant_per_s": {"rev-vdW-DF2": [3.4, 5.2, 6.5], "r²SCAN+rVV10": [2.1, 4.1, 5.6], "optB88-vdW": [3.8, 5.5, 6.7], "RPBE": [5.2, 6.7, 7.8], "range": [3.1, 2.6, 2.2], "range_without_RPBE": [1.7, 1.4, 1.1]}}, "from_the_gas": {"about": "Of an ideal gas that is trapped at every collision, and then either leaves or takes this step, on 15 sites a nm².", "collisions_per_site_and_s_at_10_Pa": [14000.0, 13000.0, 12000.0], "log10_chance_per_collision": {"rev-vdW-DF2": [-9.2, -8.2, -7.5], "r²SCAN+rVV10": [-9.5, -8.4, -7.6], "optB88-vdW": [-9.5, -8.4, -7.7], "RPBE": [-15.7, -13.5, -12.0], "range": [6.5, 5.3, 4.5], "range_without_RPBE": [0.3, 0.2, 0.2]}}}, "in_rev-vdW-DF2": {"apart": {"CH3OH*": "O to 1 Mo", "CH2OH*": "C to 1 Si; O to 1 Mo", "H*": "H to 3 Mo"}, "along_the_path": {"before": {"eV_against_the_top_on_the_structures_mesh": -1.13, "parting_C1–H3_Å": 1.1, "bonded": "O to 1 Si"}, "top": {"eV_against_the_top_on_the_structures_mesh": 0.0, "parting_C1–H3_Å": 1.7, "bonded": "C to 1 Mo; H to 1 Mo and 1 Si"}, "after": {"eV_against_the_top_on_the_structures_mesh": -0.05, "parting_C1–H3_Å": 2.06, "bonded": "C to 1 Mo; H to 1 Mo and 1 Si"}}, "at_the_top": {"bonds_to_the_slab_Å": {"C1–Mo(s)": [2.4], "H3–Si(s)": [1.72], "H3–Mo(s)": [1.81]}, "own_bonds_Å": {"C1–H2": 1.1, "C1–H4": 1.1, "C1–O5": 1.4, "O5–H6": 0.98}, "bader_charge_e": -0.55, "bader_charges_e": {"C1": 0.29, "H2": 0.02, "H3": -0.37, "H4": 0.03, "O5": -1.06, "H6": 0.53}, "work_function_eV": {"clean": 4.7, "with_it": 4.81}, "d_band_centre_of_the_bonded_atoms_when_clean_eV": -0.28, "largest_move_of_a_slab_atom_Å": 0.24, "wavenumbers_cm-1": "329i 76 90 164 303 368 439 605 890 990 1091 1147 1310 1419 1567 2950 3010 3573", "structure_Å": "C1 0.00 0.00 2.04; H2 1.09 -0.09 2.17; H3 -1.19 0.61 1.00; H4 -0.35 0.86 2.62; O5 -0.72 -1.12 2.48; H6 -0.39 -1.90 1.99; Mo(s) -0.12 0.10 -0.36; Si(s) -2.51 1.01 -0.03"}}, "notes": ["No barrier was sought between the gas and its adsorbed state."], "run_times": ["a search for a fragment's poses with the learned potential PET-MAD (78 atoms): 254 s on 16 vCPUs (AMD EPYC).", "a search for a step's saddles with the learned potential PET-MAD (78 atoms): 1,355 s on 16 vCPUs (AMD EPYC).", "rev-vdW-DF2 search for a saddle and its ends in our DFT code, with the learned potential PET-MAD choosing the steps, 2 runs (78 atoms): 616 to 971 s each on 16 vCPUs (AMD EPYC).", "rev-vdW-DF2 relaxation of a slab in our DFT code (72 atoms): 31 s on 16 vCPUs (AMD EPYC).", "rev-vdW-DF2 single point on a slab in our DFT code, with a search for lower electronic states, 3 runs (72 to 78 atoms): 19 to 398 s each on 16 vCPUs (AMD EPYC).", "r²SCAN+rVV10 single point on a slab in our DFT code, with a search for lower electronic states, 2 runs (72 to 78 atoms): 95 to 211 s each on 16 vCPUs (AMD EPYC).", "optB88-vdW single point on a slab in our DFT code, with a search for lower electronic states, 2 runs (72 to 78 atoms): 30 to 65 s each on 16 vCPUs (AMD EPYC).", "RPBE single point on a slab in our DFT code, with a search for lower electronic states, 2 runs (72 to 78 atoms): 39 to 148 s each on 16 vCPUs (AMD EPYC, Intel Xeon).", "searches for saddles and their ends with a learned potential, and not DFT (78 atoms): 10 s on one shared H100.", "rev-vdW-DF2 force constants of an adsorbate by finite differences in our DFT code (78 atoms): 563 s on 16 vCPUs (AMD EPYC)."]}